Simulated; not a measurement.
{"formula": "Ba2Au5Ge2", "space_group": "P4/mmm", "property": "electric field gradients and quadrupole couplings", "method": {"name": "r²SCAN", "program": "dft", "known_error": "These runs use's own PAW data, which differ from the ground state's."}, "notes": ["The gradients are for atoms at rest. Vzz is the tensor's principal value of largest size. A coupling is the size of eQVzz/h, for the isotope's tabulated quadrupole moment Q (Stone, IAEA, INDC(NDS)-0833, 2021). A site's number counts its element's sites in the structure's order.", "Spin–orbit coupling is left out, which can move the gradients at and beside Au. In our tests it moved some heavy elements' by next to nothing, and Bi's in Bi₂Se₃ by over half."], "caution": "Some of these results are doubtful; see the notes after them.", "values": {"sites": {"Ba1": {"Vzz_1e21_V_per_m2": -0.56, "asymmetry": 0.0, "isotope": "137Ba", "quadrupole_coupling_size_MHz": 3.18, "highest_NQR_line_MHz": 1.59}, "Ba2": {"Vzz_1e21_V_per_m2": -3.9, "asymmetry": 0.0, "isotope": "137Ba", "quadrupole_coupling_size_MHz": 22.2, "highest_NQR_line_MHz": 11.1}, "Au1": {"Vzz_1e21_V_per_m2": -55.2, "asymmetry": 0.0, "Vzz_axis": "along c (towards a neighbouring Ge)", "isotope": "197Au", "quadrupole_coupling_size_MHz": 730, "highest_NQR_line_MHz": 365}, "Au2": {"Vzz_1e21_V_per_m2": -35.6, "asymmetry": 0.05, "Vzz_axis": "at right angles to c (towards a neighbouring Ge)", "isotope": "197Au", "quadrupole_coupling_size_MHz": 470, "highest_NQR_line_MHz": 235}, "Ge": {"Vzz_1e21_V_per_m2": 1.28, "asymmetry": 0.0, "isotope": "73Ge", "quadrupole_coupling_size_MHz": 6.04, "highest_NQR_line_MHz": 1.01}}}, "structure": {"cell": {"a": 4.978, "c": 9.941}, "sites": [["Ba", "1a", 0, 0, 0], ["Ba", "1b", 0, 0, 0.5], ["Au", "1c", 0.5, 0.5, 0], ["Au", "4i", 0, 0.5, 0.2711], ["Ge", "2h", 0.5, 0.5, 0.2526]], "relaxed_in": "r²SCAN", "starting_structure": "a calculated one from the Alexandria database"}, "ground_state": {"method": "r²SCAN", "program": "dft", "energy_above_hull_meV_per_atom": 105, "magnetic_order": "none"}, "notes_on_the_results": {"notes": ["By Löwdin's projections in the DFT code, Au1's d orbitals hold 9.69 electrons, and dxy + dx²−y² − (dxz + dyz)/2 − dz² is +0.12, with z along the axis of Vzz; Au2's d orbitals hold 9.68 electrons, and dxy + dx²−y² − (dxz + dyz)/2 − dz² is +0.13, with z along the axis of Vzz. These counts move charge from anions to cations, so they compare only between sites with like neighbours, and to about 0.03 electron. A positive imbalance makes Vzz more positive, but uneven p orbitals, which aren't counted, often outweigh it.", "The gradient at Au1 and Au2 is less sure than the known error says. Those of linear gold(I) were 11 to 38% too small, and those of square-planar gold(III) up to 1.9 mm/s off, most of all where the measured one is near zero.", "At Ba1, Ba2 and Ge, a coarser mesh of k-points may change the gradient by up to a quarter, or by 0.04 × 10²¹ V/m² where it is small."]}, "run_times": {"this_property": ["r²SCAN single point with electric field gradients (9 atoms, 1,620 k-points): 78 s on 4 vCPUs (Intel Xeon).", "r²SCAN single point with electric field gradients on a coarser k-mesh as a check (9 atoms, 810 k-points): 37 s on 4 vCPUs (Intel Xeon).", "r²SCAN single point (9 atoms, 384 k-points): 50 s on 4 vCPUs (Intel Xeon).", "Together these used 11 vCPU-minutes."]}}